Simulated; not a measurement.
{"step": "Al(CH3)2Cl* → Al(CH3)Cl* + CH3*", "covered_by": "hfac*, 4 in the cell, or 2.2 a nm²", "abbreviations": {"hfac": "hexafluoroacetylacetonate, C5HO2F6"}, "face": "θ-CuAl₂(001)", "about": "Part of a network of reactions for the thermal atomic layer deposition of CuAl2 on itself. The slab was cut from the crystal at rev-vdW-DF2's lattice (a = 6.044, c = 4.870 Å), and is 7.1 Å thick, with its lowest 55% of atoms held and Al outermost. In rev-vdW-DF2 it had the lowest surface energy of 29 endings of 9 low-index faces that aren't polar, each in its smallest cell, at chemical potentials midway between those of the film's equilibria with its two neighbouring solids. In rev-vdW-DF2's tests of this slab with Cl, CO and an adatom, a finer k-mesh than the energies' moved an energy of adsorption by up to 0.07 eV (5.8%), a wider cell (where the site was the same) by 0.02 eV (1.8%), and more held layers by 0.10 eV (8.0%), where the percentages are of those energies' mean size. The film is taken to be this form of the crystal, though it may grow in another, or be amorphous.", "method": "Plane-wave PAW DFT in our DFT code. rev-vdW-DF2 made the structures and vibrations, from starts that learned potentials proposed, and r²SCAN+rVV10, optB88-vdW and RPBE are single points on those structures. optB88-vdW is close kin to rev-vdW-DF2, so their agreement shows little. RPBE has no dispersion, so it binds large fragments too weakly, to the slab and to each other. A star marks what is adsorbed. Energies are electronic, with no zero-point energy unless they say so. PET-MAD ran with D3 dispersion. The slab is Al80Cu30, with its lowest 60 atoms held, in a cell of 1.83 nm² by 25 Å, with a dipole correction. Its k-mesh is 2×2 shifted for structures and 3×3 for energies, which are extrapolated from a Gaussian smearing of 0.2 eV. Each energy had a search for lower electronic states. rev-vdW-DF2's also tested for a magnet, and the other methods have spin only where it found one. In a bond or a structure the slab's atoms are marked (s) and the layer's (l), and z is from the slab's highest atom under the layer alone. Atoms count as bonded within 1.22 times the sum of their covalent radii plus 0.1 Å, and hollows of different stacking aren't told apart. Wavenumbers are with the slab held still, so by the reduced mass the stretch of a bond to one of its atoms is too low, by up to about half where that atom is much the lighter. The layer is held still too, so the stretch of a heavy atom's bond to one of its light atoms can be several times too low. The layer's copies are spectators, and whatever the equation names is added to them. Every structure has that same count, which stay whole on the slab but are arranged anew, and its energy is taken against the layer alone, as its own search arranged it, which needn't be the lowest way. What is added can squeeze the spectators into the rest of a small cell, which can cost more than on a wide face at this coverage. Only a metal atom that is added, bare or in a complex, may bond to spectators, and not if one of its ligands is their like. Any other bond to one counts as another species, and so as another step. Whether such a layer would form, or last at a process's temperature, isn't tested here. Each reactant and product is at its lowest found, in a cell of its own with the whole layer. But Al(CH3)2Cl* was sought by landing the free molecule, so a lower form may lie behind a barrier. A path may pass through such a form, and the values still count from the given one.", "the_layer_alone_in_rev-vdW-DF2": {"copies_by_their_bonds": {"C to 1 Al; O to 1 Al; O to 2 Al": 2, "C to 1 Al; O to 2 Al (×2)": 2}}, "search": "The learned potential PET-MAD began 18 scans and 40 guesses with the bonds half made, tried tops in 64 further arrangements of the spectators, and refined the lowest. DFT tried 2 of its lowest paths, and a lower one may exist. Moves between sites, of the spectators too, are taken to be faster than the step.", "known_errors": ["Against 15 barriers of small molecules on Ru, Rh, Ir and NiAl, derived from measurements (three are those of functionals that match molecular beams, one of them RPBE), the mean absolute error was 0.41 eV (46% of the mean size) in rev-vdW-DF2, 0.50 (55%) in r²SCAN+rVV10, 0.35 (39%) in optB88-vdW and 0.16 (18%) in RPBE. On average rev-vdW-DF2 put the 7 from the gas 0.56 eV (77%) too low, the 5 splittings on the surface 0.29 eV (31%) too low and the 3 recombinations 0.28 eV (22%) too high. In rev-vdW-DF2, 29 differences between them of over 0.2 eV (0.87 on average) were 58% off, and 86% had the right sign. So rev-vdW-DF2 missed our pass mark (0.2 eV and 25%, with differences under 50% off and 85% right in sign). RPBE met it. Trends between faces are barely tested. No measured case had a halogen, a precursor or a large ligand, or was on Mo or a silicide.", "In all 26 whole reactions that were checked against tabulated enthalpies (of metal halides, carbonyls and RuO₄), all four methods put the way from the gaseous precursor to the film too far uphill, by a mean 1.6 to 1.9 eV a molecule (47% to 57% of the mean size). Their spread doesn't show this error, and how it's shared among the steps is unknown.", "That check is of clean faces. Among spectators only two values were checked, water's binding among O on Ru and CO's barrier to burning among O on Rh (with 0.44 of a layer, against the measured 0.5), and the mean absolute error was 0.18 eV (20% of the mean size) in rev-vdW-DF2, 0.33 (37%) in r²SCAN+rVV10, 0.18 (21%) in optB88-vdW and 0.27 (30%) in RPBE. These are too few for a pass.", "A lower arrangement may exist. A fragment that is no step's reactant has seldom had such a start.", "Of 161 random states and tops on covered faces, a search twice as long from another seed found one lower by over 0.1 eV for 29 (18%), by 1.12 eV at most, and only a higher one for 25. It found one for 1 of the 2 that had none.", "In 14 random cases with no spin in the narrower cells, VASP's r²SCAN+rVV10 gave the saddles' heights over their two ends within 0.008 eV of this program's on average (1.0% of their mean size), and 0.04 eV at worst."], "outcome": "The top is a saddle that was converged on DFT's forces, with a negative curvature along its mode. DFT relaxations from its two sides gave the structures before and after it. Those could stop at 0.05 eV/Å, so either may be a shelf and no true minimum.", "top_above_the_reactants_eV": {"covered": {"r²SCAN+rVV10": 0.68, "optB88-vdW": 0.61, "RPBE": 0.88}, "clean": {"rev-vdW-DF2": 0.34, "r²SCAN+rVV10": 0.31, "optB88-vdW": 0.4, "RPBE": 0.44}}, "top_above_the_free_molecule_eV": {"covered": {"r²SCAN+rVV10": -0.55, "optB88-vdW": -0.51, "RPBE": 1.55, "signs": "differ, but only by RPBE's"}, "clean": {"rev-vdW-DF2": -0.98, "r²SCAN+rVV10": -1.14, "optB88-vdW": -0.99, "RPBE": -0.13}}, "rise_of_the_top_from_the_clean_face_eV": {"r²SCAN+rVV10": 0.59, "optB88-vdW": 0.48, "RPBE": 1.68, "signs": "agree"}, "entrance": "PET-MAD pressed the molecule through the layer onto the slab and lifted it off in several ways, and DFT relaxed only the highest point of the lowest one or two, with the height of its centre held and springs that keep its bonds from stretching far, which can raise it. A point whose layer then moved by over 0.8 Å is passed over, so the easiest way in may be lower. It lay 2.5 Å from the slab, and at -0.67 eV against the free molecule in rev-vdW-DF2. So no clear barrier over the gas was seen, but the potential may hide one further in. The layer moved by up to 0.7 Å in that relaxation, so a point further in may lie higher.", "rates": {"about": "By transition-state theory, at kT/h over the highest in free energy of the top and the two sides, with no tunnelling, diffusion or count of equivalent paths. Where two fragments meet, a constant is per site, and is to be multiplied by both coverages. The adsorbate's atoms vibrate harmonically on a rigid slab, with imaginary modes and those under 50 cm⁻¹ raised to that, which understates the entropy of what is loosely bound. They leave out the layer's own vibrations and the entropy of its arrangements. The products apart have no energy here, so no rise to them is counted.", "°C": [200, 300, 400], "forward": {"rev-vdW-DF2_zero_point_change_to_the_top_eV": -0.02, "rev-vdW-DF2_prefactor_over_the_top_at_300_°C_per_s": "1.7e+12", "log10_rate_constant_per_s": {"rev-vdW-DF2": [6.3, 7.4, 8.1], "r²SCAN+rVV10": [5.1, 6.4, 7.3], "optB88-vdW": [5.9, 7.0, 7.8], "RPBE": [3.0, 4.6, 5.7], "range": [3.3, 2.8, 2.4], "range_without_RPBE": [1.2, 1.0, 0.8]}}, "from_the_gas": {"about": "Of an ideal gas that is trapped at every collision, and then either leaves or takes this step, on 15 sites a nm². It assumes a free way to where the path begins, which may be a ready hole in the layer, so the real chance may be orders of magnitude lower.", "collisions_per_site_and_s_at_10_Pa": [8400.0, 7600.0, 7000.0], "log10_chance_per_collision_if_the_way_in_is_free": {"rev-vdW-DF2": [-3.8, -4.2, -4.5], "r²SCAN+rVV10": [-1.5, -2.3, -2.9], "optB88-vdW": [-1.9, -2.7, -3.2], "RPBE": [-23.8, -20.7, -18.5], "range": [22.3, 18.4, 15.6], "range_without_RPBE": [2.3, 1.9, 1.6]}}}, "in_rev-vdW-DF2": {"apart": {"Al(CH3)2Cl*": "Cl to 1 Al; Al to a spectator's O", "CH3*": "C to 1 Al"}, "along_the_path": {"before": {"eV_against_the_top_on_the_structures_mesh": -0.54, "parting_Al1–C6_Å": 2.06, "bonded": "Al to 3 Al; C to 1 Al; Cl to 1 Al"}, "top": {"eV_against_the_top_on_the_structures_mesh": 0.0, "parting_Al1–C6_Å": 3.15, "bonded": "Al to 2 Al; C to 1 Al; Cl to 1 Al"}, "after": {"eV_against_the_top_on_the_structures_mesh": -0.06, "parting_Al1–C6_Å": 3.69, "bonded": "Al to 3 Al; C to 1 Al; Cl to 1 Al"}}, "at_the_top": {"bonds_to_the_slab_Å": {"Al1–Al(s)": [2.73, 2.96], "C6–Al(s)": [2.01], "Cl10–Al(s)": [2.33]}, "own_bonds_Å": {"Al1–C2": 1.97, "Al1–Cl10": 2.29}, "bader_charge_e": -0.92, "bader_charges_e": {"Al1": 1.25, "C2": -0.69, "C6": -0.68, "Cl10": -0.87}, "work_function_eV": {"the_layer_alone": 5.09, "with_it": 5.04}, "wavenumbers_cm-1": "53i 95 102 112 158 167 179 198 212 249 258 330 450 571 612 637 648 707 1151 1172 1366 1393 1396 1403 2855 2950 3010 3032 3045 3060", "to_the_nearest_spectators_Å": ["Al1–F(l) 2.99", "C6–O(l) 3.08", "Cl10–F(l) 3.09"], "structure_Å": "Al1 0.00 0.00 1.94; C2 0.03 0.42 3.86; H3 0.14 1.50 4.05; H4 -0.89 0.08 4.34; H5 0.89 -0.10 4.31; C6 -1.37 -2.84 2.03; H7 -1.59 -1.77 2.24; H8 -2.25 -3.38 2.42; H9 -0.50 -3.15 2.62; Cl10 1.63 -1.61 1.89; Al(s) -1.48 -0.25 -0.34; Al(s) 1.26 -1.32 -0.39; Al(s) -1.21 -3.30 0.09; F(l) -2.31 1.60 2.95; O(l) -0.10 -5.60 1.57; F(l) 3.01 -4.21 2.84"}}, "notes": ["Al(CH3)2Cl* is bound differently on the clean face (Al to 2 Al; Cl to 1 Al), so the two faces' values are of unlike states.", "Some of the clean face's values are from a cell of another width.", "In RPBE the reactant lies above the free molecule at this structure, so barriers and rates from that state mean little there."], "notes_on_the_results": {"doubts": ["CH3*, with the layer, moves an atom of the slab by about 0.81 Å, so it doesn't simply lie on the face as that was cut."]}, "run_times": ["a search for a fragment's layers with the learned potential PET-MAD (208 atoms): 3,384 s on 16 vCPUs (AMD EPYC).", "anneals by molecular dynamics, and relaxations with a learned potential, and not DFT (166 atoms): 98 s on one shared H100.", "relaxations with a learned potential, and not DFT (166 atoms): 2 s on one shared H100.", "rev-vdW-DF2 relaxation of a slab in our DFT code, 5 runs (166 atoms): 114 to 334 s each on 16 vCPUs (AMD EPYC, Intel Xeon).", "rev-vdW-DF2 single point on a slab in our DFT code, with a search for lower electronic states, 5 runs (166 to 176 atoms): 74 to 912 s each on 16 vCPUs (AMD EPYC, Intel Xeon).", "a search for a fragment's poses with the learned potential PET-MAD (120 atoms): 1,114 s on 16 vCPUs (AMD EPYC).", "a search for a step's saddles with the learned potential PET-MAD, 2 runs (120 to 176 atoms): 826 to 3,500 s each on 16 vCPUs (AMD EPYC, Intel Xeon).", "a search for a fragment's poses among spectators with the learned potential PET-MAD (176 atoms): 4,050 s on 16 vCPUs (AMD EPYC).", "rev-vdW-DF2 search for a saddle and its ends in our DFT code, with the learned potential PET-MAD choosing the steps (176 atoms): 3,697 s on 16 vCPUs (Intel Xeon).", "r²SCAN+rVV10 single point on a slab in our DFT code, with a search for lower electronic states, 3 runs (166 to 176 atoms): 348 to 763 s each on 16 vCPUs (AMD EPYC, Intel Xeon).", "optB88-vdW single point on a slab in our DFT code, with a search for lower electronic states, 3 runs (166 to 176 atoms): 88 to 350 s each on 16 vCPUs (AMD EPYC, Intel Xeon).", "RPBE single point on a slab in our DFT code, with a search for lower electronic states, 3 runs (166 to 176 atoms): 89 to 195 s each on 16 vCPUs (AMD EPYC, Intel Xeon).", "rev-vdW-DF2 force constants of an adsorbate by finite differences in our DFT code, 2 runs (176 atoms): 869 to 965 s each on 16 vCPUs (AMD EPYC)."]}